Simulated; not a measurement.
{"material": "amorphous SiO₂/largely crystalline HfO₂ with an oxide layer of 75% Ta and 25% Ce", "family": "dipole layers between amorphous silica and largely crystalline hafnia", "design": {"dopant": "Ce", "codopant": "Ta", "share": 75}, "added_cations_1e14_per_cm2": {"Ce": 1.81, "Ta": 5.44}, "method": "Learned potentials made this structure. NEP89 quenched the two films, and PET-MAD relaxed them, and then, with every mass set to 25 u, melted the middle of the stack at 5000 K, held it at 3200 K for 4.5 ps, cooled it to 1400 K in 9 ps and then to 100 K, and relaxed it. r²SCAN at 500 eV (PAW, Γ point, dipole correction) then relaxed it for up to 12 steps, towards 0.12 eV/Å. Atoms tagged 0 stayed where the potentials put them, and those tagged 2 moved as one body. The undoped stacks' and crystalline oxides' values were calculated beforehand in the DFT code, with the same PAW files. A threshold shift is the vacuum step of a blank, which is the same stack with a layer of HfO₂, less this stack's.", "check_against_measurements": "This method missed its check: for six elements, differences between mean shifts were 0.32 V off, where 0.25 was allowed and predicting no change gives 0.44. That supports a large change's direction, and not its size. The other quantities are unchecked. No measured shift was compared for Ce.", "limits": "There is no silicon channel, gate metal or fixed charge, and the layer was put at the interface by hand. The potentials have no explicit long-range electrostatics. PET-MAD's energies favour large dipoles more than r²SCAN's do, so it probably exaggerates differences between layers. The slab's free faces can set its gap. The melt's height is fixed by an assumed volume for each oxide, which the added thickness mostly repeats.", "note": "This is one small glass. Its step scatters from glass to glass by 0.6 to 1.2 V, depending on the layer, so only the mean of many is a prediction. A state's shares are as the DFT code divides it among the atoms, and another division would give other shares.", "zero_of_the_shifts": "The blank only adds HfO₂ to HfO₂, which should shift nothing, yet its vacuum step lies 0.26 ± 0.05 V from that of the stack with no layer, for an unknown cause. So the zero of these shifts is unsure by about that much, and those from the blank were mostly more negative than the measured ones.", "threshold_shift_of_all_cells_V": {"mean": -0.377, "standard_error": 0.063, "cells": 125, "mean_from_the_stack_with_no_layer": -0.113}, "r2SCAN": {"vacuum_step_hafnia_less_silica_eV": -0.979, "slab_gap_eV": 1.338, "highest_filled_state_shares": {"O": 0.94, "Si": 0.0, "Hf": 0.05, "Ce": 0.0, "Ta": 0.0}, "lowest_empty_state_shares": {"O": 0.03, "Si": 0.0, "Hf": 0.0, "Ce": 0.96, "Ta": 0.0}, "threshold_shift_V": -0.417, "largest_force_left_eV_per_angstrom": 0.4, "dopants": {"Ce": {"effective_coordination_number": 4.58, "oxygen_bond_angstrom": 2.211, "share_of_its_oxygens_on_Si": 0.42, "share_of_its_oxygens_on_Hf": 0.67}, "Ta": {"effective_coordination_number": 5.19, "oxygen_bond_angstrom": 1.947, "share_of_its_oxygens_on_Si": 0.12, "share_of_its_oxygens_on_Hf": 0.64}}, "Si_O_Si_bridges": 44, "oxygens_on_one_Si": 8, "O_O_bonds": 0}, "structure_from_the_learned_potentials": {"cell_angstrom": [10.5, 10.5, 30.0], "elements": "O O Si O Si O O O O O Si Si O O O O O O O Si O O Si O O O O O Si O O O O Si O Si O Si O O Si O O O Si O O O Si O Si Si Si Si Si O O O O O O O O O Si Si Si Si O Si O Si O O O Hf O O O O O O O Hf Hf O O O O O Hf Hf O O O O O O Hf Hf O O Hf O Hf O O Hf Hf O Hf Hf O O Hf O Hf O O Hf O O O O O O Hf O Hf O O Hf O O O Hf O Hf Hf O O Hf Hf O O Ce O Ta O O Ta O O O Ta O Ta Ta O O O O O Ce O Ta O O O O O", "tags": "111011001000011111000100110010101011101010011011010000000011000001111111212212121112222111212211112111111221122112221222212122221122111211222112111111111111111111111111111", "positions_angstrom": [[2.578, 4.398, 13.02], [10.164, 4.733, 9.691], [2.196, 0.558, 9.795], [2.556, 7.418, 8.941], [2.389, 4.817, 14.604], [6.265, 1.53, 10.463], [2.048, 0.667, 8.114], [3.734, 3.728, 6.181], [1.673, 9.542, 10.066], [0.396, 8.59, 7.897], [4.088, 7.032, 8.591], [5.14, 9.681, 7.062], [4.251, 5.845, 7.503], [3.564, 5.533, 15.491], [5.296, 10.489, 12.321], [7.875, 3.85, 12.679], [0.106, 7.371, 10.1], [0.639, 5.682, 11.94], [7.866, 5.01, 7.792], [4.957, 4.532, 6.865], [5.914, 10.472, 8.263], [8.231, 0.006, 9.515], [1.022, 4.642, 8.754], [4.654, 8.32, 7.801], [4.768, 2.404, 12.465], [6.418, 8.95, 10.448], [7.579, 8.41, 8.092], [7.849, 2.363, 8.531], [0.805, 1.376, 12.454], [9.134, 9.117, 6.02], [1.885, 1.196, 13.637], [1.551, 3.405, 7.842], [7.112, 4.239, 10.154], [1.189, 8.236, 9.245], [7.49, 9.16, 12.896], [10.068, 5.988, 10.758], [5.167, 7.915, 12.378], [7.139, 3.821, 8.611], [3.286, 6.359, 11.728], [9.204, 5.132, 5.649], [2.161, 5.208, 11.645], [6.347, 9.361, 5.986], [3.873, 10.435, 6.389], [2.149, 4.738, 10.027], [6.131, 9.137, 12.028], [7.524, 7.031, 5.905], [5.96, 5.54, 12.036], [1.344, 1.465, 10.889], [2.306, 0.413, 6.531], [3.733, 0.859, 10.284], [7.704, 5.474, 6.243], [7.001, 9.549, 9.087], [0.225, 5.644, 6.036], [2.143, 3.384, 6.301], [7.676, 8.526, 6.467], [5.615, 3.677, 8.082], [6.231, 4.824, 5.836], [2.024, 1.841, 5.797], [4.987, 6.698, 9.882], [8.797, 2.086, 10.968], [0.423, 7.21, 5.58], [0.58, 5.734, 7.63], [1.295, 9.807, 5.865], [1.266, 4.502, 5.472], [0.193, 8.676, 6.305], [4.854, 6.602, 11.504], [8.737, 2.466, 12.537], [7.781, 1.504, 9.894], [8.561, 6.056, 11.355], [7.381, 4.936, 11.566], [7.817, 8.9, 17.862], [4.926, 1.267, 11.336], [9.129, 6.81, 22.694], [0.456, 0.036, 20.813], [7.38, 9.563, 24.467], [5.632, 8.274, 24.088], [5.509, 9.888, 19.098], [2.134, 4.29, 22.504], [3.754, 5.392, 20.905], [3.884, 1.88, 24.526], [10.325, 2.644, 12.87], [1.685, 3.489, 15.285], [9.815, 10.367, 18.485], [9.136, 3.032, 24.092], [0.381, 0.446, 22.993], [5.638, 4.282, 22.507], [0.385, 1.88, 24.521], [5.429, 1.708, 18.004], [0.422, 5.444, 20.755], [10.411, 8.043, 20.402], [9.13, 8.275, 24.086], [9.033, 9.716, 20.335], [3.877, 9.565, 24.462], [7.381, 7.123, 24.514], [3.691, 8.144, 20.795], [0.576, 2.158, 17.15], [4.01, 0.548, 20.964], [5.451, 6.75, 19.186], [7.381, 5.691, 22.987], [7.081, 3.154, 17.7], [7.39, 0.421, 20.826], [9.559, 0.41, 15.302], [5.583, 8.374, 20.388], [1.608, 10.351, 16.535], [1.835, 8.749, 20.654], [3.879, 7.125, 24.513], [3.882, 4.32, 24.459], [1.09, 0.962, 18.777], [5.16, 10.286, 17.046], [0.377, 9.566, 24.458], [3.88, 5.694, 22.987], [5.554, 4.82, 20.164], [2.046, 9.535, 18.87], [7.386, 1.878, 24.528], [3.882, 0.446, 23.0], [0.383, 4.321, 24.455], [4.454, 6.427, 17.156], [5.635, 9.533, 22.509], [2.132, 6.813, 22.69], [5.636, 3.029, 24.094], [2.134, 1.561, 22.705], [7.763, 8.14, 20.542], [5.631, 6.807, 22.697], [8.874, 3.962, 17.625], [2.129, 9.536, 22.504], [9.134, 4.286, 22.504], [2.134, 3.032, 24.09], [5.635, 1.558, 22.712], [2.295, 1.475, 15.585], [10.235, 0.122, 12.511], [9.132, 1.561, 22.708], [7.383, 0.444, 23.0], [8.736, 6.394, 18.444], [6.703, 3.144, 19.75], [7.961, 1.304, 13.384], [2.13, 8.277, 24.083], [6.401, 6.728, 16.479], [5.573, 1.314, 20.108], [0.381, 5.696, 22.982], [7.386, 4.319, 24.462], [9.126, 9.536, 22.507], [2.056, 4.222, 20.382], [9.083, 6.468, 20.348], [0.382, 7.125, 24.509], [2.313, 4.259, 18.249], [5.73, 1.886, 14.41], [0.224, 7.918, 17.005], [8.11, 7.232, 16.87], [4.151, 0.513, 15.461], [6.689, 3.068, 15.696], [0.163, 7.408, 15.088], [1.018, 5.727, 14.772], [8.015, 1.426, 17.716], [7.336, 5.581, 20.902], [3.789, 3.078, 17.881], [3.929, 2.883, 16.008], [2.068, 8.538, 17.078], [9.032, 9.881, 13.743], [2.659, 6.916, 17.95], [4.133, 3.105, 19.901], [8.71, 8.613, 15.507], [10.153, 8.308, 13.517], [6.775, 0.004, 15.949], [0.191, 4.212, 16.841], [2.944, 1.392, 17.974], [8.601, 10.399, 16.889], [1.188, 2.52, 20.003], [9.272, 6.109, 15.784], [5.268, 4.52, 17.943], [1.94, 8.082, 15.203], [4.184, 8.528, 16.844]]}, "structure_after_r2SCAN": {"cell_angstrom": [10.5, 10.5, 30.0], "elements": "O O Si O Si O O O O O Si Si O O O O O O O Si O O Si O O O O O Si O O O O Si O Si O Si O O Si O O O Si O O O Si O Si Si Si Si Si O O O O O O O O O Si Si Si Si O Si O Si O O O Hf O O O O O O O Hf Hf O O O O O Hf Hf O O O O O O Hf Hf O O Hf O Hf O O Hf Hf O Hf Hf O O Hf O Hf O O Hf O O O O O O Hf O Hf O O Hf O O O Hf O Hf Hf O O Hf Hf O O Ce O Ta O O Ta O O O Ta O Ta Ta O O O O O Ce O Ta O O O O O", "tags": "111011001000011111000100110010101011101010011011010000000011000001111111212212121112222111212211112111111221122112221222212122221122111211222112111111111111111111111111111", "positions_angstrom": [[2.344, 3.959, 12.872], [10.168, 4.733, 9.69], [2.173, 0.553, 9.742], [2.556, 7.418, 8.941], [2.178, 4.193, 14.488], [6.254, 1.516, 10.403], [2.048, 0.667, 8.114], [3.734, 3.728, 6.181], [1.69, 9.535, 10.064], [0.396, 8.59, 7.897], [4.088, 7.032, 8.591], [5.14, 9.681, 7.062], [4.251, 5.845, 7.503], [3.367, 4.9, 15.326], [5.234, 10.473, 12.219], [7.982, 3.871, 12.642], [0.127, 7.366, 10.105], [0.641, 5.64, 11.944], [7.866, 5.01, 7.792], [4.957, 4.532, 6.865], [5.914, 10.472, 8.263], [8.223, -0.019, 9.567], [1.022, 4.642, 8.754], [4.654, 8.32, 7.801], [4.76, 2.399, 12.368], [6.293, 8.898, 10.355], [7.579, 8.41, 8.092], [7.849, 2.363, 8.531], [0.692, 1.186, 12.195], [9.134, 9.117, 6.02], [1.886, 0.773, 13.181], [1.551, 3.405, 7.842], [7.097, 4.258, 10.151], [1.189, 8.236, 9.245], [7.38, 8.995, 12.711], [10.084, 5.988, 10.75], [4.979, 7.902, 12.304], [7.139, 3.821, 8.611], [3.323, 6.045, 11.888], [9.204, 5.132, 5.649], [2.119, 5.013, 11.637], [6.347, 9.361, 5.986], [3.873, 10.435, 6.389], [2.142, 4.692, 10.004], [5.982, 9.078, 11.922], [7.524, 7.031, 5.905], [6.036, 5.578, 12.078], [1.21, 1.502, 10.665], [2.306, 0.413, 6.531], [3.69, 0.884, 10.23], [7.704, 5.474, 6.243], [7.001, 9.549, 9.087], [0.225, 5.644, 6.036], [2.143, 3.384, 6.301], [7.676, 8.526, 6.467], [5.615, 3.677, 8.082], [6.231, 4.824, 5.836], [2.024, 1.841, 5.797], [4.9, 6.616, 9.916], [8.819, 2.148, 10.88], [0.423, 7.21, 5.58], [0.58, 5.734, 7.63], [1.295, 9.807, 5.865], [1.266, 4.502, 5.472], [0.193, 8.676, 6.305], [4.812, 6.491, 11.536], [8.706, 2.419, 12.467], [7.779, 1.5, 9.877], [8.576, 6.084, 11.322], [7.424, 4.946, 11.557], [7.153, 8.611, 17.058], [4.898, 1.271, 11.243], [8.749, 6.222, 22.176], [0.104, -0.507, 20.287], [6.999, 8.975, 23.949], [5.252, 7.686, 23.569], [5.147, 9.314, 18.676], [1.753, 3.702, 21.986], [3.382, 4.818, 20.396], [3.503, 1.292, 24.008], [10.295, 2.408, 12.86], [1.601, 2.791, 15.162], [9.489, 9.615, 17.987], [8.755, 2.444, 23.574], [0.001, -0.142, 22.475], [5.257, 3.694, 21.989], [0.005, 1.292, 24.003], [5.116, 1.126, 17.577], [0.06, 4.872, 20.214], [10.078, 7.468, 19.947], [8.75, 7.687, 23.568], [8.677, 9.136, 19.869], [3.496, 8.976, 23.944], [7.0, 6.535, 23.996], [3.335, 7.557, 20.315], [-0.154, 1.534, 16.87], [3.575, -0.046, 20.453], [5.156, 6.215, 18.784], [7.001, 5.103, 22.469], [6.946, 2.667, 17.548], [7.011, -0.198, 20.341], [9.463, 0.09, 14.878], [5.235, 7.842, 19.984], [1.434, 9.776, 15.887], [1.506, 8.196, 20.103], [3.498, 6.537, 23.995], [3.501, 3.732, 23.941], [0.719, 0.402, 18.334], [5.261, 9.68, 16.63], [-0.004, 8.978, 23.94], [3.499, 5.105, 22.469], [5.2, 4.237, 19.762], [1.754, 9.054, 18.339], [7.005, 1.29, 24.01], [3.502, -0.142, 22.481], [0.003, 3.733, 23.937], [4.293, 5.932, 16.861], [5.255, 8.945, 21.991], [1.752, 6.225, 22.171], [5.255, 2.44, 23.576], [1.754, 0.972, 22.187], [7.423, 7.571, 19.988], [5.251, 6.219, 22.179], [8.665, 3.637, 17.736], [1.748, 8.948, 21.986], [8.753, 3.697, 21.986], [1.754, 2.444, 23.572], [5.254, 0.969, 22.194], [2.405, 0.804, 15.104], [10.117, -0.074, 12.117], [8.752, 0.973, 22.19], [7.002, -0.144, 22.482], [8.399, 6.191, 17.861], [6.314, 2.528, 19.499], [7.839, 1.265, 13.164], [1.75, 7.689, 23.565], [6.101, 6.225, 15.905], [5.175, 0.729, 19.657], [0.0, 5.107, 22.464], [7.006, 3.731, 23.944], [8.745, 8.948, 21.989], [1.689, 3.676, 19.877], [8.741, 5.887, 19.766], [0.001, 6.537, 23.991], [2.018, 3.768, 17.78], [5.78, 1.665, 14.212], [0.132, 7.352, 16.514], [7.782, 6.842, 16.245], [4.177, -0.098, 15.083], [6.828, 2.833, 15.548], [0.017, 6.837, 14.695], [0.757, 5.01, 14.756], [7.756, 0.9, 17.56], [7.01, 5.016, 20.374], [3.523, 2.59, 17.386], [3.979, 2.34, 15.545], [2.0, 8.029, 16.544], [9.073, 9.505, 13.366], [2.471, 6.482, 17.585], [3.754, 2.508, 19.378], [8.672, 8.271, 15.13], [10.15, 7.961, 13.156], [6.746, -0.132, 15.396], [-0.162, 3.536, 16.522], [2.449, 1.038, 17.334], [8.428, 10.068, 16.411], [0.82, 1.984, 19.487], [8.917, 5.699, 15.185], [5.054, 3.98, 17.604], [1.858, 7.359, 14.731], [4.049, 8.029, 16.412]]}, "run_times": ["melt and quench of 2 cells with the learned potential PET-MAD, 64 runs (171 atoms): 2,213 to 5,624 s each on 4 vCPUs (AMD EPYC, Intel Xeon).", "r²SCAN relaxation, 128 runs (171 atoms): 453 to 12,162 s each on 16 vCPUs (AMD EPYC, Intel Xeon).", "HSE06 single point, 4 runs (171 atoms): 829 to 1,451 s each on 16 vCPUs (Intel Xeon)."]}